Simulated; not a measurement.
{"formula": "CoPa2SnO8", "space_group": "Cmmm", "property": "electric field gradients and quadrupole couplings", "method": {"name": "r²SCAN+U (U = 2.3 eV on Co)", "program": "dft", "known_error": "In our tests on 74 crystals, none a known magnet or with a U, 83 quadrupole couplings lay typically 10% from the measured ones, but small ones can be far off, and in four salts with nearly degenerate d orbitals Fe's Mössbauer splittings were mostly 1.6 to 3 times too large."}, "notes": ["The gradients are for atoms at rest. Vzz is the tensor's principal value of largest size. A coupling is the size of eQVzz/h, for the isotope's tabulated quadrupole moment Q (Stone, IAEA, INDC(NDS)-0833, 2021). A site's number counts its element's sites in the structure's order.", "Spin–orbit coupling is left out, which can move the gradients at and beside Pa and Sn. In our tests it moved some heavy elements' by next to nothing, and Bi's in Bi₂Se₃ by over half.", "The gradients are those of the magnetic state, whose order, uneven filling of the orbitals or slight distortion can give a site a gradient or an asymmetry that the structure's symmetry forbids. Where it makes a site's atoms differ, the largest is given. An NQR line leaves out the hyperfine field of that order, which would split it.", "The remaining notes are on the crystal's structure and ground state.", "Few compounds of Pa have been made, so a missing competing phase is likelier than usual.", "In our tests on oxides, the gap in r²SCAN with a U missed measured ones by 0.5 eV on average, and was about as often too wide as too narrow.", "With spin–orbit coupling a gap in r²SCAN+U is usually too narrow, so it needn't be nearer the real one than the gap without.", "r²SCAN+U can choose the wrong magnetic order, or give one to a crystal that really has none."], "caution": "The crystal's structure or ground state is in some doubt; see the notes after the results.", "structure": {"cell": {"a": 6.729, "b": 6.856, "c": 7.045}, "sites": [["Co", "2a", 0, 0, 0], ["Pa", "4l", 0, 0.5, 0.2465], ["Sn", "2d", 0, 0, 0.5], ["O", "4g", 0.3017, 0, 0], ["O", "4h", 0.3038, 0, 0.5], ["O", "8n", 0, 0.1909, 0.2681]], "relaxed_in": "r²SCAN+U (U = 2.3 eV on Co)", "starting_structure": "a calculated one from the Alexandria database"}, "values": {"sites": {"Co": {"Vzz_1e21_V_per_m2": 9.12, "asymmetry": 0.58, "Vzz_axis": "along b", "isotope": "59Co", "quadrupole_coupling_size_MHz": 92.7, "highest_NQR_line_MHz": 19.2}, "Pa": {"Vzz_1e21_V_per_m2": null}, "Sn": {"Vzz_1e21_V_per_m2": 6.27, "asymmetry": 0.75}, "O1": {"Vzz_1e21_V_per_m2": 3.24, "asymmetry": 0.09, "isotope": "17O", "quadrupole_coupling_size_MHz": 2.0, "highest_NQR_line_MHz": 0.6}, "O2": {"Vzz_1e21_V_per_m2": 5.64, "asymmetry": 0.41, "isotope": "17O", "quadrupole_coupling_size_MHz": 3.49, "highest_NQR_line_MHz": 1.02}, "O3": {"Vzz_1e21_V_per_m2": 5.85, "asymmetry": 0.39, "isotope": "17O", "quadrupole_coupling_size_MHz": 3.62, "highest_NQR_line_MHz": 1.06}}}, "ground_state": {"method": "r²SCAN+U", "program": "dft", "energy_above_hull_meV_per_atom": 66, "magnetic_order": "antiferromagnetic"}, "notes_on_the_results": {"notes": ["In 10²¹ V/m², Vzz comes out as +60.3 (asymmetry 0.56) at Pa. That isn't given as a value, since the f shell may be partly filled, and this calculation can't be relied on for which of its orbitals are filled.", "By Löwdin's projections, Co's d orbitals hold 7.19 electrons, and dxy + dx²−y² − (dxz + dyz)/2 − dz² is +0.11, with z along the axis of Vzz. These counts move charge from anions to cations, so they compare only between sites with like neighbours, and to about 0.03 electron. A positive imbalance makes Vzz more positive, but uneven p orbitals, which aren't counted, often outweigh it.", "The remaining notes are on the crystal's structure and ground state.", "The electrons with a U may settle in several states, and this is the lowest that a search found in this cell."]}, "run_times": {"this_property": ["r²SCAN+U single point with electric field gradients (24 atoms, 128 k-points, spin-polarised): 51 s on 16 vCPUs (Intel Xeon).", "r²SCAN+U single point (24 atoms, 128 k-points, spin-polarised): 60 s on 16 vCPUs (Intel Xeon).", "Together these used 30 vCPU-minutes."]}}